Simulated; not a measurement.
{"formula": "Hf2ZrAu6", "space_group": "C2/m", "property": "relaxed structure and formation energy", "method": {"name": "r²SCAN", "program": "our DFT code", "known_error": "On alloys and other crystals with few anions or none in our tests, it missed measured formation enthalpies by 0.05 eV per atom and volumes by 1.5% on average. Its competing phases and elements may have used any of our builds. Put on one zero, their energies agreed within 0.13 meV per atom in nine of ten, but about one magnetic run in fifty ended in another state."}, "notes": ["A learned potential took the relaxation's first steps, and DFT finished it. No distortion of lower symmetry was looked for, except any that an order of spins or orbitals brings, so the crystal may be unstable against one.", "The values with spin–orbit coupling rest on a further run, with no atom moved. All the others leave it out. In our tests on six compounds, our DFT code and VASP differed by 0.01 eV per atom on average in the coupling's effect on the formation energy.", "The hull is built from a list of measured and predicted phases of these elements, in the same method. Most of those were relaxed by a learned potential and then loosely by DFT, which in a few left the potential's cell as it was.", "In our tests the cohesive energies of 22 transition metals missed by 0.4 eV per atom on average, and a compound carries its elements' errors in proportion.", "The states at the Fermi level are averaged over about 0.1 eV.", "A label such as Au1 counts that element's sites, in the structure's order.", "The formation energy is relative to hcp Hf, ω-Zr (lower in r²SCAN than its usual form) and fcc Au.", "Our list of phases has no other structure of this formula, so none was compared."], "structure": {"cell": {"a": 4.982, "b": 15.663, "c": 4.982, "beta": 119.81}, "sites": [["Hf", "4g", 0, 0.166, 0], ["Zr", "2c", 0, 0, 0.5], ["Au", "4i", 0.3323, 0, 0.1668], ["Au", "8j", 0.168, 0.3338, 0.3341]], "relaxed_in": "r²SCAN", "before_relaxation": {"source": "a calculated one from the Alexandria database", "space_group": "C2/m", "cell": {"a": 5.032, "b": 15.705, "c": 5.023, "beta": 119.78}, "sites": [["Hf", "4g", 0, 0.1658, 0], ["Zr", "2c", 0, 0, 0.5], ["Au", "4i", 0.3321, 0, 0.1668], ["Au", "8j", 0.1677, 0.3335, 0.3333]]}}, "values": {"formation_energy_eV_per_atom": -0.556, "energy_above_hull_meV_per_atom": 54, "cohesive_energy_eV_per_atom": 4.88, "band_gap_eV": 0.0, "states_at_fermi_level_per_eV_per_atom": 0.52, "unenhanced_sommerfeld_coefficient_mJ_per_K2_per_mol_of_atoms": 1.23, "density_g_per_cm3": 16.05, "volume_Å3_per_atom": 18.74, "magnetic_order": "none", "formation_energy_with_spin_orbit_eV_per_atom": -0.589, "band_gap_with_spin_orbit_eV": 0.0, "states_at_fermi_level_with_spin_orbit_per_eV_per_atom": 0.5, "dimensions_of_bonding": 3, "is_polar": false, "nearest_neighbours_Å": {"Au–Au": 2.87, "Hf–Au": 2.87, "Zr–Au": 2.87}, "neighbours": {"Hf": "10 Au at 2.87 to 3.00 Å, 2 Zr at 3.60 Å and 2 Hf at 3.62 Å", "Zr": "10 Au at 2.87 to 2.97 Å and 4 Hf at 3.60 Å", "Au1": "3 Zr (1 at 2.87, 1 at 2.88 and 1 at 2.89 Å), 5 Au (1 at 2.87, 2 at 2.88 and 2 at 2.98 Å) and 2 Hf at 2.97 Å", "Au2": "5 Au at 2.87 to 2.99 Å, 4 Hf at 2.87 to 3.00 Å and 1 Zr at 2.97 Å"}, "lowest_mixture_of_other_formulas": [{"formula": "HfAu2", "space_group": "I4/mmm", "share_of_atoms": 0.667, "formation_energy_eV_per_atom": -0.596, "structure_is_from": "the Materials Project"}, {"formula": "ZrAu2", "space_group": "I4/mmm", "share_of_atoms": 0.333, "formation_energy_eV_per_atom": -0.637, "structure_is_from": "the Materials Project"}], "energy_above_that_mixture_meV_per_atom": 54}, "notes_on_the_results": {"notes": ["No lower state came from starting with parallel or opposed spins."]}, "run_times": {"relaxation_and_ground_state": ["The learned potential PET-MAD, first guess at the structure, which DFT may not use (9 atoms): 13 s on 4 vCPUs (AMD EPYC).", "Our DFT code, r²SCAN single point, 5 runs (9 atoms): from 15 s (192 k-points, light settings) to 25 s (192 k-points, spin-polarised, light settings) on 4 vCPUs (AMD EPYC), summing to 1.7 min.", "Our DFT code, r²SCAN single point, 5 runs: from 15 s (9 atoms, 600 k-points) to 40 s (18 atoms, 96 k-points, spin-polarised, light settings) on 16 vCPUs (AMD EPYC), summing to 2.0 min.", "Our DFT code, r²SCAN relaxation (9 atoms, 240 k-points, 5 steps): 17 s on 16 vCPUs (AMD EPYC).", "Our DFT code, r²SCAN single point with band energies (9 atoms, 320 k-points, bands at 432 k-points): 23 s on 16 vCPUs (AMD EPYC).", "Our DFT code, r²SCAN single point with density of states (9 atoms, 120 k-points, 960-point k-mesh for the density of states): 15 s on 16 vCPUs (AMD EPYC).", "Our DFT code, r²SCAN+SOC single point with density of states (9 atoms, 120 k-points, 960-point k-mesh for the density of states): 50 s on 16 vCPUs (AMD EPYC).", "Together these used 67 vCPU-minutes."]}}